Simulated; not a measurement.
{"formula": "NaMg4Bi3", "space_group": "R-3m", "property": "spin–orbit splittings at the band edges", "method": {"name": "r²SCAN with spin–orbit coupling", "program": "dft", "known_error": "In our tests on 11 semiconductors with no atom heavier than tellurium, r²SCAN's split-off energies were typically 5% under the measured ones (in Carrier and Wei, arXiv:cond-mat/0403409), while its gaps are usually too narrow, and its spin splittings have had only one test against measurement (Sakano et al., arXiv:1205.3005)."}, "notes": ["The bands, and so the gap, were made self-consistent with spin–orbit coupling, with no atom moved.", "The remaining notes are on the crystal's structure and ground state.", "Without spin–orbit coupling, the gap in r²SCAN+rVV10 of a compound of Pb, Bi or Po can be far wider than the real one, as it is in PbTe and Bi₂Te₃.", "With spin–orbit coupling a gap in r²SCAN+rVV10 is usually too narrow, so it needn't be nearer the real one than the gap without."], "structure": {"cell": {"a": 4.786, "c": 35.585}, "sites": [["Na", "3a", 0, 0, 0], ["Mg", "6c", 0, 0, 0.2011], ["Mg", "6c", 0, 0, 0.4081], ["Bi", "3b", 0, 0, 0.5], ["Bi", "6c", 0, 0, 0.2804]], "relaxed_in": "r²SCAN+rVV10", "starting_structure": "a guess, made by putting other elements into another crystal's structure, and relaxing or resizing it with learned potentials"}, "values": {"r²SCAN_gap_without_the_coupling_eV": 0.47, "r²SCAN_gap_with_the_coupling_eV": 0.0}, "ground_state": {"method": "r²SCAN+rVV10", "program": "dft", "energy_above_hull_meV_per_atom": 0, "magnetic_order": "none"}, "notes_on_the_results": {"notes": ["With the coupling any gap is under 0.05 eV in this functional, so there are no band edges to tell of."]}, "run_times": {"this_property": ["r²SCAN single point, 2 runs (8 atoms): 5 s (49 k-points) and 8 s (200 k-points) on 4 vCPUs (Intel Xeon).", "r²SCAN single point with band energies, 2 runs (8 atoms, 100 k-points): 8 s (bands at 19 k-points) and 15 s (bands at 80 k-points) on 4 vCPUs (Intel Xeon).", "r²SCAN+SOC single point with band energies (8 atoms, 100 k-points, with a search for the band edges over many further k-points): 22 s on 16 vCPUs (Intel Xeon).", "Together these used 8.3 vCPU-minutes."]}}